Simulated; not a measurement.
{"formula": "CoPO3F·3H2O", "space_group": "P-1", "property": "refractive index and optical absorption", "method": {"name": "r²SCAN+U+rVV10 by independent particles, moved to HSE06's gap, without excitons, local fields, phonons or spin–orbit coupling", "program": "dft", "known_error": "We have no test on magnets, and in our tests on 54 other crystals with direct gaps over 1.2 eV, it missed the refractive index measured below the gap by 3% on average."}, "notes": ["In a magnet one shift for all transitions is crude, and those within an ion's own shell, which colour many such crystals, are missing. Local fields would lower the index and the absorption most for light polarised perpendicular to its layers. In our tests on four layered semiconductors, that index less the one within the layers was 0.2 to 0.6 too high, so a large birefringence may be half the real one, and a small one many times too small or of the wrong sign.", "The onsets share the error of HSE06's gap. In our tests on 44 magnetic insulators of 3d metals, HSE06 missed the measured gap, mostly an edge of absorption, by 0.7 eV on average, and was usually too wide.", "Coordinates of k are in the reciprocal axes of the conventional cell.", "The remaining notes are on the crystal's structure and ground state.", "In our tests on oxides, the gap in r²SCAN with a U missed measured ones by 0.5 eV on average, and was about as often too wide as too narrow.", "r²SCAN+U+rVV10 can choose the wrong magnetic order, or give one to a crystal that really has none."], "caution": "Some of these results are doubtful; see the notes after them.", "values": {"refractive_index_at_long_wavelengths": 1.55, "electronic_permittivity": 2.42, "refractive_index_at_589_nm": 1.57, "refractive_index_at_589_nm_by_polarisation": {"at 41° from b": 1.55, "at 26° from c": 1.56, "at 43° from a": 1.59}, "birefringence_at_long_wavelengths": 0.036, "birefringence_at_589_nm": 0.038, "abbe_number": 75, "onset_of_direct_absorption_at_1_per_μm_eV": 5.77, "onset_above_band_gap_eV": 1.11, "onset_of_direct_absorption_at_10_per_μm_eV": 7.16, "direct_absorption_at_589_nm_per_μm": 0, "efficiency_of_an_ideal_solar_cell_0.5_μm_thick_by_direct_absorption_percent": 0.0}, "structure": {"cell": {"a": 4.742, "b": 5.565, "c": 10.159, "alpha": 96.27, "beta": 99.59, "gamma": 92.11}, "sites": [["Co", "1a", 0, 0, 0], ["Co", "1f", 0.5, 0, 0.5], ["H", "2i", 0.0082, 0.7567, 0.3978], ["H", "2i", 0.0299, 0.1952, 0.3833], ["H", "2i", 0.1425, 0.5378, 0.9018], ["H", "2i", 0.2335, 0.5535, 0.4208], ["H", "2i", 0.2548, 0.1773, 0.2864], ["H", "2i", 0.3623, 0.746, 0.8882], ["P", "2i", 0.4332, 0.173, 0.8068], ["O", "2i", 0.1606, 0.7109, 0.8909], ["O", "2i", 0.1922, 0.7195, 0.4517], ["O", "2i", 0.2212, 0.2335, 0.8992], ["O", "2i", 0.2313, 0.2292, 0.3802], ["O", "2i", 0.2959, 0.121, 0.6592], ["O", "2i", 0.3631, 0.02, 0.1511], ["F", "2i", 0.3756, 0.5859, 0.1836]], "relaxed_in": "r²SCAN+U+rVV10 (U = 2.3 eV on Co)", "starting_structure": "a calculated one from the Materials Project"}, "ground_state": {"method": "r²SCAN+U+rVV10", "program": "dft", "energy_above_hull_meV_per_atom": 3, "magnetic_order": "ferrimagnetic"}, "notes_on_the_results": {"notes": ["Every transition is moved up by 1.19 eV, which makes the least direct gap 4.99 eV, as in HSE06. The band gap in HSE06 is 4.66 eV, and without a phonon or the flip of a spin nothing is absorbed between the two.", "The transition across r²SCAN+U+rVV10's least direct gap, at the zone-boundary point k = (0, 0.5, 0), is forbidden or nearly so: its Kane energy 2|p|²/m is under 0.01 eV. No transition at that point up to 3.0 eV higher has a mean Kane energy of 1 eV.", "Direct absorption that is under 1 per μm, but can still matter in a thick piece, begins at the least direct gap of 4.99 eV.", "Some polarisation reaches 1 per μm at 5.48 eV, but from 5.93 to 6.38 eV none does, and only at 6.62 eV do they all. The first polarisation lies at 15° from c and the last at 3° from b, 80° apart. In between, the strongest absorption falls back to 0.55 per μm, at 5.97 eV.", "A weaker band lies below the main absorption, and the onset at 1 per μm may be either's.", "The remaining notes are on the crystal's structure and ground state.", "Its opposed Co moments are equal, as in an antiferromagnet, and it counts as ferrimagnetic only because no symmetry relates their sites."]}, "run_times": {"this_property": ["HSE06 single point with band energies (30 atoms, 24 k-points, bands at 6 k-points, spin-polarised): 1.9 min on 16 vCPUs (AMD EPYC).", "r²SCAN+U+rVV10 single point with independent-particle optics, 2 runs (30 atoms, 192 k-points, spin-polarised): 2.9 min (1 k-point for the optics, 54 empty bands) and 16 min (78 empty bands) on 16 vCPUs (AMD EPYC).", "Together these used 5.5 vCPU-hours."]}}